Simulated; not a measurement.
{"formula": "CsK2PuCl6", "space_group": "R3", "property": "orbital make-up of the electronic states", "method": {"name": "r²SCAN+U (U = 1 eV on Pu), with Löwdin's projections of the states", "program": "dft", "known_error": "We haven't tested it with a U on an f shell, and without a U another choice of orbitals often changes a share by 10 to 60% of itself, and typically moves a centre by 0.1 eV, or by 0.3 for an early metal's d and 0.7 for a metal's p."}, "notes": ["The DFT code projects the states on free atoms' orbitals, made orthogonal by Löwdin's method, and our own script averages over energy, so counts and shares are approximate.", "A shell's centre is the mean energy of the middle 80% of its filled states, over all its element's atoms, and its marks are the means around their 10% and 90% points. Its count includes its share of the bonds, so a formally empty shell has one too.", "Energies are from the valence-band top, and states are counted down to −12 eV, or −17 for Cs 5p, K 3p, Pu 6d and Cl 3p. A shell may have gaps between its marks, so its centre is a mean and needn't be a level. Weight in a distant band can pull a mark far out, and the centre too.", "The U lowers the filled states of the shell that it acts on and raises the empty ones, so these figures depend on its size.", "In reality the 5f states of Pu are much changed by spin–orbit coupling and by correlation, which are left out, so their figures are only a rough guide.", "The shares of the highest filled and the lowest empty state are means over any states that are degenerate with them. Those within 0.3 eV can differ, since a flatter band nearby can outweigh that state.", "The rest of the states lies in shells that aren't named, such as most elements' outer s, or in no orbital, as between the atoms. Most metals' empty p shells aren't projected on, so their neighbours' counts and shares take in part of that weight.", "The empty d shell of Cs isn't projected on, so the other atoms' shares take in part of that weight.", "The d shell of Pu is wide enough to take in part of the neighbours' states, so its weight in the filled states can be too high.", "These states are calculated without spin–orbit coupling, which would split Cs 5p.", "The remaining notes are on the crystal's structure and ground state.", "With spin–orbit coupling a gap in r²SCAN+U is usually too narrow, so it needn't be nearer the real one than the gap without.", "r²SCAN+U can choose the wrong magnetic order, or give one to a crystal that really has none."], "caution": "The crystal's structure or ground state is in some doubt; see the notes after the results.", "structure": {"cell": {"a": 7.852, "c": 20.717}, "sites": [["Cs", "3a", 0, 0, 0], ["K", "3a", 0, 0, 0.2048], ["K", "3a", 0, 0, 0.7215], ["Pu", "3a", 0, 0, 0.5188], ["Cl", "9b", 0.0444, 0.3564, 0.117], ["Cl", "9b", 0.0857, 0.7023, 0.271]], "relaxed_in": "r²SCAN+U (U = 1 eV on Pu)", "starting_structure": "a calculated one from the Alexandria database"}, "values": {"filled_shells": {"Cs 5p": {"electrons_per_atom": 6.0, "centre_eV": -7.64, "lower_mark_eV": -7.7, "upper_mark_eV": -7.6}, "K 3p": {"electrons_per_atom": 6.0, "centre_eV": -12.83, "lower_mark_eV": -13.0, "upper_mark_eV": -12.7}, "Pu 6d": {"electrons_per_atom": 1.8, "centre_eV": null, "lower_mark_eV": null, "upper_mark_eV": -2.8}, "Pu 5f": {"electrons_per_atom": 5.2, "centre_eV": -0.55, "lower_mark_eV": -2.3, "upper_mark_eV": 0.0}, "Cl 3p": {"electrons_per_atom": 5.6, "centre_eV": -2.55, "lower_mark_eV": -3.3, "upper_mark_eV": -2.0}}, "shares_within_0.3_eV_of_the_valence_band_top_percent": {"Pu 5f": 93, "Cl 3p": 6, "the rest": 1}, "shares_within_0.3_eV_of_the_conduction_band_bottom_percent": {"Pu 5f": 93, "Cl 3p": 6, "the rest": 2}, "shares_of_the_highest_filled_state_percent": {"Pu 5f": 99, "Cl 3p": 1}, "shares_of_the_lowest_empty_state_percent": {"Pu 5f": 93, "Cl 3p": 5, "the rest": 2}, "other_spins_edge_below_the_valence_band_top_eV": 1.88, "other_spins_edge_above_the_conduction_band_bottom_eV": 1.68, "top_and_bottom_have_opposite_spins": false}, "ground_state": {"method": "r²SCAN+U", "program": "dft", "energy_above_hull_meV_per_atom": 41, "magnetic_order": "ferromagnetic", "kind_of_order_is_decided_in_this_method": false}, "notes_on_the_results": {"notes": ["Part of Pu 6d lies far down, among the s bands, which pull its lower mark down to −14.8 eV, and can pull its centre too, which comes out at −5.64 eV, so neither is given as a value.", "The highest energy at which Cs 5p holds most of the states is −7.55 eV, and the next band begins 3.80 eV above that. The highest energy at which K 3p holds most of the states is −12.65 eV, and the next band begins 4.95 eV above that.", "The remaining notes are on the crystal's structure and ground state.", "The ground state's moments on plutonium are the spins alone, without the orbital moments that spin–orbit coupling brings. The real moments on plutonium, and their order, may be quite different, or they may vanish.", "The magnetic order is undecided, since the lowest states are too close to rank with confidence. The spins lie 7.8 Å or more apart and hardly couple, so they would be paramagnetic at all but the lowest temperatures.", "An order of the f orbitals strains the crystal by up to 0.3% and shifts atoms by up to 0.04 Å, which is averaged out in the structure that is given.", "The electrons with a U may settle in several states, and this is the lowest that a search found in this cell."]}, "run_times": {"this_property": ["r²SCAN+U single point with density of states (10 atoms, 4×4×4 k-mesh, 648-point k-mesh for the density of states, spin-polarised): 4.2 min on 16 vCPUs (Intel Xeon)."]}}